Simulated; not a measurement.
{"material": "amorphous Hf₀.₇Al₀.₃O₁.₈₅ on monolayer MoS₂", "family": "amorphous insulators on monolayer channels", "design": {"channel": "MoS2", "host": "Hf", "guest": "Al", "share": 0.3, "nitrogen": 0}, "what": "one cell of amorphous Hf₀.₇Al₀.₃O₁.₈₅", "formula": "Al12Hf28O74", "method": "Quenched from the melt with the learned potential PET-MAD, which also gave the vibrations, and relaxed with its cell in r²SCAN (our DFT code). The gap with vibrations is from one snapshot, so its difference from the gap at rest is noisy. A gap is at Γ. It passes over one filled level for every 20 anions, and up to as many empty ones that are spread over fewer than ten atoms. The optical permittivity is from r²SCAN in VASP.", "check_against_measurements": {"summary": "This method failed its check, against 20 barriers for holes by photoemission on MoS₂ and WS₂ of one or more layers. A change of insulator was 1.31 eV off (root mean square), where 0.5 was allowed and predicting no change gives 1.28. The values were 1.0 eV off, and the worst, one each of TiO₂ and ZnO, 2.5 eV. Three changes of channel on silica were 0.95 eV off, against 0.57. Six conduction edges by internal photoemission were from 0.4 eV too low to 1.4 eV too high. These figures are from before hydrogen was tethered to the anions in the melt. The channel's gap, which the barrier for electrons subtracts, is unchecked, as are the density, the permittivity and the bonds.", "properties": {}}, "caveats": ["By our own rule, a cell is partly crystallised if its cations' strongest Bragg peak is over half a perfect crystal's. Glassy ones have 0.15 to 0.4 of it, and some lie between.", "The hybrid's gaps of these glasses can miss those of real films by about 2 eV either way. Silica's is 9.9 eV against a measured 8.9 (Afanas'ev and Stesmans, 2000)."], "quench_ps": 14.4, "partly_crystallised": false, "density_g_cm3": 7.674, "optical_permittivity_zz": 3.782, "gap_ev": {"r2scan": 4.682, "hse06": 5.761, "dielectric_dependent_pbe0": 6.656, "dielectric_dependent_pbe0_with_vibrations": 6.256}, "cations": {"Al": {"anions_around": 4.583, "median_bond_angstrom": 1.798}, "Hf": {"anions_around": 6.679, "median_bond_angstrom": 2.116}}, "largest_force_left_ev_angstrom": 0.05, "structure_from_learned_potential": {"lattice_angstrom": [[11.215, 0.0, 0.0], [0.0, 11.215, 0.0], [0.0, 0.0, 11.215]], "sites_fractional": [["Al", 0.5991, 0.8543, 0.4771], ["O", 0.2151, 0.6864, 0.0263], ["O", 0.7892, 0.0358, 0.027], ["O", 0.6972, 0.4483, 0.3526], ["O", 0.881, 0.5404, 0.9325], ["O", 0.1523, 0.8997, 0.159], ["Al", 0.5684, 0.0589, 0.3143], ["Al", 0.0585, 0.9465, 0.3018], ["O", 0.009, 0.6465, 0.7351], ["Hf", 0.597, 0.9915, 0.0151], ["O", 0.7888, 0.4524, 0.1294], ["O", 0.3304, 0.1311, 0.5506], ["Hf", 0.3214, 0.1364, 0.9485], ["Hf", 0.8313, 0.7172, 0.7014], ["O", 0.4135, 0.087, 0.3097], ["O", 0.4936, 0.1442, 0.9962], ["O", 0.635, 0.4783, 0.7896], ["Hf", 0.3646, 0.7302, 0.4671], ["O", 0.9615, 0.5968, 0.1377], ["O", 0.4703, 0.8513, 0.5689], ["Hf", 0.531, 0.7601, 0.1882], ["Al", 0.9673, 0.4567, 0.0471], ["O", 0.5478, 0.6937, 0.4302], ["O", 0.4091, 0.2525, 0.8084], ["Al", 0.7252, 0.4355, 0.6669], ["Hf", 0.548, 0.8767, 0.7319], ["O", 0.0791, 0.1778, 0.0136], ["O", 0.2502, 0.2876, 0.3132], ["O", 0.8966, 0.3216, 0.9737], ["O", 0.2926, 0.6516, 0.6219], ["O", 0.7754, 0.0469, 0.3729], ["O", 0.0019, 0.9884, 0.4452], ["O", 0.0309, 0.9744, 0.9191], ["O", 0.4748, 0.5834, 0.2034], ["Hf", 0.2675, 0.2598, 0.6931], ["Hf", 0.7119, 0.6203, 0.4157], ["O", 0.6924, 0.6559, 0.227], ["O", 0.954, 0.7769, 0.5528], ["O", 0.2539, 0.4717, 0.1562], ["Hf", 0.8159, 0.091, 0.1971], ["Hf", 0.5212, 0.606, 0.8746], ["O", 0.0947, 0.9471, 0.6685], ["Hf", 0.7478, 0.2201, 0.4427], ["O", 0.0583, 0.2834, 0.781], ["O", 0.6564, 0.5791, 0.9967], ["O", 0.5865, 0.3678, 0.029], ["Hf", 0.2233, 0.5017, 0.5552], ["Al", 0.1065, 0.0274, 0.0632], ["O", 0.8199, 0.7544, 0.8801], ["O", 0.2085, 0.8125, 0.8022], ["Al", 0.5257, 0.275, 0.9147], ["Hf", 0.3918, 0.2437, 0.4089], ["Hf", 0.135, 0.7631, 0.641], ["Hf", 0.8, 0.6779, 0.0527], ["O", 0.3362, 0.356, 0.5468], ["Hf", 0.8822, 0.4214, 0.2881], ["O", 0.4349, 0.741, 0.7947], ["O", 0.6681, 0.2512, 0.8478], ["Hf", 0.9704, 0.2833, 0.6107], ["Hf", 0.3404, 0.8123, 0.9339], ["Al", 0.1541, 0.9648, 0.8168], ["O", 0.0271, 0.7866, 0.3026], ["Hf", 0.0706, 0.7376, 0.1256], ["O", 0.855, 0.8989, 0.71], ["O", 0.0513, 0.44, 0.5932], ["O", 0.6347, 0.0775, 0.176], ["O", 0.8771, 0.1199, 0.8162], ["O", 0.5752, 0.9042, 0.332], ["O", 0.362, 0.7955, 0.2933], ["O", 0.8649, 0.3994, 0.7364], ["O", 0.8478, 0.1325, 0.5805], ["O", 0.1203, 0.6386, 0.4881], ["O", 0.4578, 0.9472, 0.8775], ["O", 0.3818, 0.517, 0.9177], ["O", 0.4498, 0.9194, 0.1107], ["O", 0.1054, 0.4741, 0.9597], ["Hf", 0.725, 0.1302, 0.7263], ["O", 0.4716, 0.3731, 0.2843], ["O", 0.2365, 0.8528, 0.5162], ["Hf", 0.854, 0.9451, 0.5313], ["Hf", 0.1793, 0.0306, 0.5278], ["O", 0.6727, 0.9883, 0.8373], ["O", 0.4676, 0.7158, 0.0187], ["O", 0.2399, 0.9683, 0.9632], ["O", 0.9889, 0.0402, 0.1921], ["O", 0.6695, 0.8272, 0.0729], ["O", 0.6922, 0.2929, 0.606], ["O", 0.0197, 0.3727, 0.1807], ["O", 0.2298, 0.1052, 0.7888], ["O", 0.7994, 0.2529, 0.2613], ["O", 0.5767, 0.1862, 0.4116], ["O", 0.194, 0.0143, 0.3502], ["Al", 0.9938, 0.6922, 0.4232], ["Hf", 0.7433, 0.4143, 0.9326], ["O", 0.2473, 0.1087, 0.1294], ["O", 0.657, 0.9853, 0.6001], ["O", 0.7557, 0.5698, 0.5888], ["O", 0.897, 0.3304, 0.4483], ["Hf", 0.1848, 0.289, 0.1479], ["O", 0.2187, 0.4386, 0.7321], ["Hf", 0.0397, 0.4749, 0.7859], ["Al", 0.2531, 0.5246, 0.0056], ["Hf", 0.8603, 0.9314, 0.8987], ["Al", 0.9791, 0.212, 0.8985], ["O", 0.8917, 0.585, 0.3748], ["O", 0.7492, 0.7997, 0.4798], ["O", 0.6518, 0.7371, 0.7311], ["O", 0.2878, 0.3, 0.005], ["Al", 0.3622, 0.4896, 0.2683], ["O", 0.1163, 0.1968, 0.5747], ["O", 0.325, 0.5572, 0.4042], ["Hf", 0.6072, 0.4635, 0.1866], ["Hf", 0.3178, 0.9636, 0.2283], ["O", 0.9299, 0.8159, 0.0583]]}, "structure_after_r2scan": {"lattice_angstrom": [[11.322, 0.069, 0.144], [0.069, 11.177, -0.091], [0.144, -0.091, 11.127]], "sites_fractional": [["Al", 0.5998, 0.8605, 0.4822], ["O", 0.2146, 0.6826, 0.0195], ["O", 0.7897, 0.0353, 0.0284], ["O", 0.6964, 0.4492, 0.3549], ["O", 0.8849, 0.5361, 0.9291], ["O", 0.1545, 0.8983, 0.1577], ["Al", 0.5623, 0.0586, 0.3146], ["Al", 0.0605, 0.9468, 0.3021], ["O", 0.0063, 0.6465, 0.7332], ["Hf", 0.5995, 0.9951, 0.0204], ["O", 0.792, 0.4517, 0.1304], ["O", 0.3303, 0.1316, 0.5488], ["Hf", 0.33, 0.1262, 0.9439], ["Hf", 0.8292, 0.7166, 0.7004], ["O", 0.4105, 0.0877, 0.3095], ["O", 0.4977, 0.1469, 0.9969], ["O", 0.6377, 0.4794, 0.7921], ["Hf", 0.3672, 0.7296, 0.4683], ["O", 0.961, 0.6006, 0.1323], ["O", 0.4695, 0.8521, 0.5739], ["Hf", 0.5324, 0.7615, 0.1893], ["Al", 0.9662, 0.4545, 0.0486], ["O", 0.5477, 0.6938, 0.432], ["O", 0.4141, 0.2464, 0.8042], ["Al", 0.7253, 0.435, 0.6661], ["Hf", 0.5457, 0.8781, 0.7363], ["O", 0.0813, 0.181, 0.0158], ["O", 0.2535, 0.2924, 0.3091], ["O", 0.8967, 0.319, 0.9751], ["O", 0.2854, 0.6513, 0.6204], ["O", 0.7797, 0.0429, 0.3754], ["O", 0.0035, 0.9881, 0.4477], ["O", 0.0297, 0.982, 0.9198], ["O", 0.4757, 0.5856, 0.2013], ["Hf", 0.272, 0.2587, 0.6931], ["Hf", 0.7111, 0.6223, 0.4173], ["O", 0.6915, 0.6569, 0.2286], ["O", 0.9519, 0.7763, 0.55], ["O", 0.257, 0.473, 0.1519], ["Hf", 0.8169, 0.0869, 0.2001], ["Hf", 0.5268, 0.6104, 0.8759], ["O", 0.0912, 0.9484, 0.6693], ["Hf", 0.745, 0.2178, 0.446], ["O", 0.0538, 0.2815, 0.7809], ["O", 0.6604, 0.5807, 0.9989], ["O", 0.587, 0.3707, 0.0311], ["Hf", 0.2204, 0.5, 0.5542], ["Al", 0.108, 0.0301, 0.0641], ["O", 0.824, 0.753, 0.8792], ["O", 0.2036, 0.8115, 0.799], ["Al", 0.5217, 0.2802, 0.9172], ["Hf", 0.3927, 0.2487, 0.4043], ["Hf", 0.1298, 0.7624, 0.6382], ["Hf", 0.8015, 0.6793, 0.052], ["O", 0.3379, 0.3571, 0.5466], ["Hf", 0.8801, 0.4172, 0.2914], ["O", 0.4327, 0.7392, 0.792], ["O", 0.6663, 0.2532, 0.85], ["Hf", 0.971, 0.2811, 0.6101], ["Hf", 0.3334, 0.8069, 0.929], ["Al", 0.1529, 0.9657, 0.8152], ["O", 0.0263, 0.7867, 0.3003], ["Hf", 0.0684, 0.7388, 0.1207], ["O", 0.8508, 0.8993, 0.7097], ["O", 0.0491, 0.438, 0.5943], ["O", 0.6365, 0.0802, 0.1799], ["O", 0.8744, 0.1189, 0.8192], ["O", 0.5776, 0.9054, 0.3354], ["O", 0.366, 0.7984, 0.2948], ["O", 0.8608, 0.3955, 0.7358], ["O", 0.8456, 0.1318, 0.5833], ["O", 0.1165, 0.6345, 0.4846], ["O", 0.4491, 0.9515, 0.8787], ["O", 0.3884, 0.5171, 0.9147], ["O", 0.4569, 0.926, 0.1167], ["O", 0.1069, 0.4686, 0.9603], ["Hf", 0.7243, 0.1289, 0.7316], ["O", 0.4734, 0.3759, 0.2831], ["O", 0.2362, 0.8512, 0.5146], ["Hf", 0.8544, 0.9444, 0.5302], ["Hf", 0.1812, 0.0307, 0.5292], ["O", 0.6703, 0.9877, 0.8405], ["O", 0.4667, 0.7225, 0.018], ["O", 0.2367, 0.966, 0.9608], ["O", 0.9908, 0.0402, 0.1932], ["O", 0.6717, 0.8274, 0.0737], ["O", 0.6875, 0.2933, 0.607], ["O", 0.0208, 0.3753, 0.1825], ["O", 0.2324, 0.1027, 0.7859], ["O", 0.7992, 0.2499, 0.2624], ["O", 0.5756, 0.186, 0.4111], ["O", 0.1928, 0.0163, 0.3505], ["Al", 0.9933, 0.6894, 0.4193], ["Hf", 0.7455, 0.4115, 0.9326], ["O", 0.2492, 0.1083, 0.1268], ["O", 0.6535, 0.9843, 0.601], ["O", 0.7556, 0.5701, 0.5902], ["O", 0.8927, 0.3278, 0.4507], ["Hf", 0.1877, 0.2918, 0.1431], ["O", 0.2147, 0.4378, 0.7315], ["Hf", 0.0335, 0.4741, 0.7882], ["Al", 0.2548, 0.5196, 0.9987], ["Hf", 0.8625, 0.9317, 0.8981], ["Al", 0.9805, 0.2068, 0.9001], ["O", 0.8902, 0.5851, 0.3721], ["O", 0.7473, 0.7992, 0.4829], ["O", 0.6501, 0.7368, 0.7424], ["O", 0.296, 0.2959, 0.0005], ["Al", 0.3633, 0.491, 0.2636], ["O", 0.1188, 0.1979, 0.5736], ["O", 0.3254, 0.558, 0.4027], ["Hf", 0.6101, 0.4668, 0.188], ["Hf", 0.3169, 0.964, 0.2274], ["O", 0.9306, 0.8191, 0.0558]]}, "run_times": ["r²SCAN and HSE06 on the channel in our DFT code, 2 runs (3 to 12 atoms): 8 to 30 s each on 16 vCPUs (AMD EPYC, Intel Xeon).", "melt, quench and vibrations of the glass with PET-MAD, 6 runs (114 atoms): 2,317 to 2,909 s each on 4 vCPUs (AMD EPYC).", "r²SCAN relaxation of the glass in our DFT code, 6 runs (114 atoms): 196 to 564 s each on 16 vCPUs (AMD EPYC, Intel Xeon).", "levels of the glass in our DFT code, once with HSE06 and twice with dielectric-dependent PBE0, 6 runs (114 atoms): 466 to 752 s each on 16 vCPUs (AMD EPYC).", "melt and quench of the film with PET-MAD, 16 runs (126 atoms): 945 to 2,497 s each on 4 vCPUs (AMD EPYC, Intel Xeon).", "relaxation of the sheet on the film with PET-MAD and D3, 16 runs (162 atoms): 515 to 1,182 s each on 4 vCPUs (AMD EPYC).", "r²SCAN+rVV10 relaxation of the stack in our DFT code, 16 runs (162 atoms): 81 to 171 s each on 16 vCPUs (AMD EPYC, Intel Xeon)."]}